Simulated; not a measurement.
{"formula": "Rb2PuI4Br2", "space_group": "C2/m", "property": "magnetic ground state among collinear orders", "method": {"name": "r²SCAN+rVV10", "program": "dft", "known_error": "On compounds of Ce, Yb and the actinides in our tests, it told rightly whether a magnet has a net moment or is an antiferromagnet in 29 of 41, and gave moments to 30 of 43 that have no magnetic order."}, "notes": ["The moments are spins alone, and a site's is that within a sphere whose radius is about 0.4 of its atom's shortest bond.", "The values with spin–orbit coupling rest on a further run, with no atom moved and the spins started along c. All the others leave it out. A small change in an actinide's spin doesn't show that the coupling matters little.", "A partly filled 5f shell has several states in r²SCAN, and a calculation can end in one that is up to 0.1 eV per atom above the lowest, with another gap and another ranking of the magnetic orders.", "The moments on plutonium are the spins alone, without the orbital moment, which opposes the spin and is usually as large or larger. The real moments on plutonium, and their order, may be quite different, or they may vanish.", "r²SCAN puts the filled 5f levels of plutonium too high and the empty ones too low, so the real gap may be much wider than r²SCAN's, as it was by 1.5 to 2 eV in our tests of three dioxides."], "caution": "Some of these results are doubtful; see the notes after them.", "structure": {"cell": {"a": 13.739, "b": 8.14, "c": 8.466, "beta": 129.31}, "sites": [["Rb", "4i", 0.2496, 0, 0.7783], ["Pu", "2a", 0, 0, 0], ["I", "8j", 0.0361, 0.2537, 0.2886], ["Br", "4i", 0.2512, 0, 0.1876]], "relaxed_in": "r²SCAN+rVV10", "starting_structure": "a calculated one from the Alexandria database"}, "values": {"magnetic_order": "antiferromagnetic", "kind_of_order_is_decided_in_this_method": true, "net_moment_μB_per_formula_unit": 0.0, "site_moments_μB": {"Pu": [4.13, -4.13], "I": [0.05, -0.05], "Br": [0.04, -0.04]}, "with_spin_orbit": {"sizes_of_spin_moments_μB": {"Pu": 3.93}}, "without_it_on_the_same_k_points": {"sizes_of_spin_moments_μB": {"Pu": 4.13}}, "list_of_orders": [{"order": "the ground state's order (spins opposed in half of the Pu–Pu pairs at 7.86 Å and half at 7.98 Å)", "energy_meV_per_magnetic_atom": -3.6}, {"order": "spins opposed in all of the Pu–Pu pairs at 7.86 Å and none at 7.98 Å", "energy_meV_per_magnetic_atom": -1.0}, {"order": "spins opposed in all of the Pu–Pu pairs at 7.86 Å and all at 7.98 Å", "energy_meV_per_magnetic_atom": -0.3}, {"order": "parallel spins", "energy_meV_per_magnetic_atom": 0}]}, "ground_state": {"method": "r²SCAN+rVV10", "program": "dft", "energy_above_hull_meV_per_atom": 23}, "notes_on_the_results": {"notes": ["By their coarse meshes of k-points, the list's energies can be several meV off.", "Spins are opposed in half of the Pu–Pu pairs at 7.86 Å and in half at 7.98 Å. The spins form alternating (1 1 −1) layers, 5.9 Å apart. With its spins parallel, the net moment is 4.00 μB per formula unit, which counts the spin outside the spheres too.", "This is the lowest state found from five collinear starts. The list's distances and energies, per Pu, are from rougher runs with fewer k-points, on the structure relaxed from parallel spins. With the full k-points, and relaxed only where that promised a gain, this state lies 3.0 meV per Pu below parallel spins. Relaxing this order promised next to no gain, so its structure is the one to which the parallel start relaxed. The list leaves out further states, from +1.7 up."]}}